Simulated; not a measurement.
{"material": "amorphous Ni₅₀Zr₅₀", "nominal_atomic_percent": {"Ni": 50.0, "Zr": 50.0}, "how_its_cells_were_made": "The learned potential PET-MAD-S 1.6 cooled 6 melts of about 100 atoms (starting temperature 1800 to 2100 K) at 14 to 16 K/ps, with its pressure corrected to DFT's, to 45% of their starting temperature, and then to 300 K in a few ps. VASP, in r²SCAN at one k-point, without spin, then relaxed each glass's atoms and volume at 0 K. So fast a quench leaves more disorder than a real glass has, and the composition may really crystallise or unmix.", "cell": "Number 4 of 6. One cell's values scatter about the glass's.", "atoms_in_the_cell": {"Ni": 50, "Zr": 50}, "structure": {"method": "A learned potential's quench, relaxed in r²SCAN by VASP.", "cubic_cell_side_angstrom": 11.824, "positions_angstrom": {"Ni": [[6.18, 2.9, 8.99], [10.3, 8.29, 2.5], [9.16, 8.64, 4.71], [4.67, 4.31, 7.5], [0.27, 5.24, 10.34], [4.11, 1.91, 0.84], [5.61, 6.75, 2.77], [7.88, 7.7, 2.5], [8.87, 4.41, 5.83], [0.91, 8.83, 2.71], [5.45, 10.7, 3.55], [4.12, 6.68, 0.83], [3.1, 1.03, 5.46], [1.96, 6.83, 1.77], [0.29, 10.53, 8.34], [9.86, 3.74, 3.28], [4.24, 3.5, 5.03], [2.43, 4.6, 9.26], [5.1, 1.2, 4.17], [9.62, 10.82, 11.09], [7.68, 2.47, 6.93], [1.81, 9.49, 5.07], [3.92, 11.51, 1.9], [7.96, 0.3, 7.9], [7.34, 10.91, 0.13], [11.01, 1.2, 11.63], [0.33, 4.46, 7.89], [8.61, 7.69, 8.74], [11.75, 5.72, 2.8], [10.22, 11.45, 6.73], [5.9, 3.15, 11.68], [6.3, 10.47, 7.23], [0.44, 11.27, 10.57], [7.64, 4.26, 10.4], [0.64, 3.49, 2.8], [0.68, 1.74, 4.72], [9.45, 5.89, 1.47], [11.7, 1.97, 7.31], [8.62, 1.27, 3.21], [11.43, 9.02, 6.58], [3.66, 7.74, 5.65], [7.79, 6.94, 6.26], [5.64, 0.31, 8.89], [2.21, 9.75, 10.1], [9.71, 2.94, 10.72], [4.44, 10.01, 8.78], [6.91, 6.85, 9.94], [8.94, 0.74, 0.84], [7.43, 5.17, 2.99], [0.67, 6.76, 8.31]], "Zr": [[11.42, 10.38, 1.03], [8.22, 3.27, 1.25], [6.87, 6.09, 0.52], [2.45, 4.46, 0.47], [11.09, 1.29, 2.46], [10.25, 6.51, 7.12], [9.73, 3.39, 8.2], [8.58, 10.44, 2.5], [2.61, 9.43, 0.67], [6.32, 0.88, 1.9], [10.25, 0.39, 9.13], [10.93, 10.35, 4.34], [2.31, 2.86, 6.96], [7.24, 5.03, 7.87], [11.08, 8.73, 9.64], [2.16, 6.99, 10.38], [1.77, 0.99, 0.35], [5.58, 5.69, 5.16], [5.88, 9.28, 1.48], [5.57, 7.84, 7.63], [4.93, 5.2, 9.97], [8.78, 9.45, 7.01], [9.88, 1.76, 5.41], [0.63, 2.65, 9.79], [5.1, 4.11, 2.12], [5.22, 1.75, 6.86], [1.89, 11.28, 3.26], [9.47, 6.24, 4.1], [2.74, 5.83, 6.9], [11.65, 7.15, 0.61], [4.71, 11.46, 11.18], [11.18, 3.95, 0.68], [7.36, 11.7, 5.16], [7.55, 1.44, 10.49], [8.81, 8.45, 0.08], [2.62, 0.17, 8.79], [2.65, 5.3, 3.7], [7.26, 10.05, 9.59], [6.59, 8.6, 4.63], [4.2, 10.54, 5.85], [3.6, 8.33, 3.32], [0.6, 7.32, 4.85], [2.18, 8.82, 7.65], [7.08, 3.02, 4.43], [9.6, 5.81, 10.38], [4.85, 8.25, 10.7], [3.86, 2.48, 10.02], [11.79, 4.26, 5.31], [2.83, 2.32, 3.15], [1.0, 11.67, 6.28]]}}, "density": {"method": "The volume that VASP's r²SCAN gave after the learned potential's quench.", "known_error": "Against 31 measured amorphous metals it was 3% high on average, and its root-mean-square error in a change was 9%.", "g_per_cm3": 7.53}, "resistivity": {"method": "Calculated by the Kubo–Greenwood formula, in r²SCAN without spin, by our plane-wave PAW DFT code, at 500 eV on a shifted 3×3×3 mesh. The formula's delta function is broadened to a half-width of 0.1 eV at 1/e of its height. The conductivity is averaged over the axes. The structure is VASP's relaxed one, with no thermal motion, so the temperature enters only by the Fermi function. Spin–orbit coupling, localisation beyond the cell, and a real sample's impurities, voids and surfaces are left out.", "known_error": "It narrowly missed our bar on 93 measured amorphous metals with under 40% of Mn, Fe and Co. It was about 10% low on average, and the root-mean-square error of the logarithm was 26% (32% among films), against 53% for one constant. By a split made afterwards, the 71 that are based on transition metals give 21% against 28%, with 83% of clearly different pairs in the right order, where our bar is 85%. All ten that measure over 300 µΩ cm came out at 0.4 to 0.7 of that. Only one of the 93 held nitrogen, and none was a boride or phosphide of an early transition metal.", "at_300_k_microohm_cm": 169.0, "at_other_broadenings_microohm_cm": {"0.05 eV": 180.0, "0.2 eV": 163.0, "0.4 eV": 159.0}, "notes_on_the_results": {"cautions": ["Among the checked alloys that were calculated at 100 to 200 µΩ cm, one constant did as well as this method (22%), so a small difference from another such alloy may not be real."]}}, "density_of_states": {"method": "Our sums over the same levels, in r²SCAN without spin, by our plane-wave PAW DFT code, each broadened by exp(−x²/s²) with s = 0.15 eV, and counting both spins.", "known_error": "It wasn't checked against measurements. A measured Sommerfeld coefficient is larger than the bare one, by the electrons' coupling to vibrations and spins.", "at_the_fermi_level_per_ev_and_atom": 0.84}, "run_times": ["r²SCAN ground state and Kubo–Greenwood sums in our DFT code (100 atoms): 372 s on 16 vCPUs (AMD EPYC)."]}